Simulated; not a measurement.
{"material": "amorphous Ga₂O₃ on monolayer WSe₂", "family": "amorphous insulators on monolayer channels", "design": {"channel": "WSe2", "host": "Ga", "guest": null, "share": 0.5, "nitrogen": 0}, "what": "one periodic stack of amorphous Ga₂O₃ and monolayer WSe₂, with two interfaces", "formula": "Ga58W12H8O91Se24", "method": "A stack is periodic, with one perfect trigonal prismatic sheet of 12 formula units between the two faces of a film of the insulator. The film was melted and quenched alone by the learned potential PET-MAD, with every mass set to 25 u, and four hydrogens on each face, which extra anions balance (two H₂O in an oxide). Restraints kept it within 21 Å, the anions apart, and each hydrogen on an anion near its face. That potential, with D3's dispersion, laid the sheet on the film and set the stack's height. Then r²SCAN+rVV10 relaxed its atoms for up to about eight steps at Γ, and r²SCAN at one other k-point lined up the sheet and the film's middle by the potentials at their atoms. The insulator's edges are medians over 6 cells of the glass alone, which PET-MAD quenched and r²SCAN relaxed. They are from PBE0 with 1/ε∞ of exact exchange, in one snapshot of PET-MAD's zero-point and 300 K vibrations. The sheet is cut from the 2H crystal, as r²SCAN+rVV10 relaxes that. Its edges are the free sheet's in HSE06, each moved as spin–orbit coupling moves r²SCAN's. The code is our DFT code, but for the crystal, the spin–orbit shifts and the glass's ε∞, which are VASP's.", "check_against_measurements": {"summary": "This method failed its check, against 20 barriers for holes by photoemission on MoS₂ and WS₂ of one or more layers. A change of insulator was 1.31 eV off (root mean square), where 0.5 was allowed and predicting no change gives 1.28. The values were 1.0 eV off, and the worst, one each of TiO₂ and ZnO, 2.5 eV. Three changes of channel on silica were 0.95 eV off, against 0.57. Six conduction edges by internal photoemission were from 0.4 eV too low to 1.4 eV too high. These figures are from before hydrogen was tethered to the anions in the melt. The channel's gap, which the barrier for electrons subtracts, is unchecked, as are the density, the permittivity and the bonds.", "properties": {}}, "caveats": ["The barriers rest on the dipoles of the film's faces, which the potential and the assumed amount of hydrogen set, and the standard errors leave that out. The potential feels no long-range field, and nothing keeps a film unpolarised. So a stack's barriers are for the film's middle, between faces whose own can differ by 2 eV. An insulator that is grown on a sheet may meet it quite differently, and its screening of the sheet's gap isn't included.", "A stack has a gap if r²SCAN gives it over 0.3 eV at its one k-point. The others are averaged in, and the mean is unsound if they are the majority.", "By our own rule, a cell is partly crystallised if its cations' strongest Bragg peak is over half a perfect crystal's. Glassy ones have 0.15 to 0.4 of it, and some lie between.", "The hybrid's gaps of these glasses can miss those of real films by about 2 eV either way. Silica's is 9.9 eV against a measured 8.9 (Afanas'ev and Stesmans, 2000).", "The quick quench leaves defects in some films, such as molecules of water, or silicon with under four anions."], "this_stack": {"electron_barrier_ev": -0.999, "hole_barrier_ev": 3.922, "r2scan_gap_at_one_k_point_ev": 0.995}, "mean_of_all_stacks": {"electron_barrier_ev": -0.771, "hole_barrier_ev": 3.694, "percent_with_a_gap": 100.0}, "partly_crystallised": false, "strongest_bragg_peak_of_the_cations": 0.286, "closest_pair_across_without_hydrogen": {"atoms": "Se–O", "angstrom": 3.01}, "hydrogens_on_no_anion": 0, "oxygens_with_two_or_more_hydrogens": 0, "quench_ps": 15.9, "structure_from_learned_potential": {"lattice_angstrom": [[11.424, 0.0, 0.0], [-5.712, 9.894, 0.0], [0.0, 0.0, 26.087]], "sites_fractional": [["W", 0.1734, 0.7103, 0.0585], ["Se", 0.8394, 0.3763, 0.9947], ["Se", 0.84, 0.3785, 0.1213], ["W", 0.3392, 0.0428, 0.059], ["Se", 0.007, 0.7106, 0.9944], ["Se", 0.0065, 0.7096, 0.1222], ["W", 0.1727, 0.2103, 0.0591], ["Se", 0.8397, 0.8765, 0.9951], ["Se", 0.8399, 0.8784, 0.1217], ["W", 0.3398, 0.5454, 0.0598], ["Se", 0.0074, 0.2105, 0.9948], ["Se", 0.0055, 0.2104, 0.1226], ["W", 0.5059, 0.8763, 0.0585], ["Se", 0.1739, 0.5435, 0.995], ["Se", 0.1719, 0.5438, 0.123], ["W", 0.5062, 0.3771, 0.0593], ["Se", 0.173, 0.0436, 0.9955], ["Se", 0.173, 0.0433, 0.1224], ["W", 0.6724, 0.7095, 0.0588], ["Se", 0.3398, 0.3793, 0.9968], ["Se", 0.3395, 0.3775, 0.1229], ["W", 0.8398, 0.0445, 0.0584], ["Se", 0.506, 0.7093, 0.995], ["Se", 0.5075, 0.7116, 0.123], ["W", 0.6733, 0.2099, 0.0587], ["Se", 0.34, 0.8772, 0.9947], ["Se", 0.3394, 0.8762, 0.1223], ["W", 0.84, 0.5443, 0.058], ["Se", 0.5059, 0.2102, 0.9955], ["Se", 0.5065, 0.2097, 0.1227], ["W", 0.0071, 0.8767, 0.0587], ["Se", 0.6716, 0.5427, 0.995], ["Se", 0.6737, 0.5432, 0.1222], ["W", 0.0065, 0.3771, 0.0586], ["Se", 0.6732, 0.0435, 0.9948], ["Se", 0.6724, 0.0427, 0.1219], ["O", 0.2391, 0.4293, 0.5694], ["Ga", 0.2256, 0.0586, 0.3689], ["Ga", 0.5716, 0.5625, 0.493], ["O", 0.4496, 0.6189, 0.3745], ["O", 0.6353, 0.8936, 0.3908], ["Ga", 0.1793, 0.8331, 0.5391], ["O", 0.8041, 0.4668, 0.4937], ["O", 0.5233, 0.4522, 0.5529], ["O", 0.1508, 0.8756, 0.3829], ["O", 0.9157, 0.9488, 0.7509], ["O", 0.5358, 0.221, 0.5103], ["O", 0.2762, 0.6281, 0.6837], ["Ga", 0.1773, 0.642, 0.626], ["Ga", 0.8458, 0.173, 0.324], ["Ga", 0.6693, 0.524, 0.7228], ["Ga", 0.6243, 0.2409, 0.3516], ["O", 0.2967, 0.2027, 0.2334], ["O", 0.8171, 0.5309, 0.8921], ["Ga", 0.875, 0.3849, 0.7462], ["Ga", 0.3841, 0.1686, 0.8643], ["O", 0.5944, 0.7395, 0.8429], ["O", 0.2064, 0.1252, 0.6371], ["Ga", 0.46, 0.8554, 0.3998], ["O", 0.0248, 0.4646, 0.6141], ["O", 0.5514, 0.6187, 0.7355], ["Ga", 0.7745, 0.4984, 0.4258], ["O", 0.9194, 0.6287, 0.3913], ["Ga", 0.7067, 0.431, 0.8411], ["Ga", 0.1866, 0.7599, 0.348], ["O", 0.9318, 0.8953, 0.6413], ["O", 0.1074, 0.5808, 0.3467], ["O", 0.3974, 0.4348, 0.8343], ["O", 0.1054, 0.1186, 0.3523], ["O", 0.597, 0.0155, 0.8729], ["O", 0.5286, 0.4674, 0.254], ["O", 0.8748, 0.1494, 0.3932], ["O", 0.8942, 0.2428, 0.7208], ["Ga", 0.5142, 0.1896, 0.7189], ["O", 0.6798, 0.5386, 0.796], ["O", 0.877, 0.6024, 0.6013], ["Ga", 0.9551, 0.8054, 0.3924], ["Ga", 0.5556, 0.8718, 0.6299], ["O", 0.3336, 0.0506, 0.7089], ["O", 0.772, 0.3291, 0.8045], ["O", 0.4702, 0.6432, 0.5227], ["Ga", 0.9641, 0.7486, 0.6477], ["Ga", 0.7198, 0.2947, 0.5179], ["Ga", 0.0878, 0.3341, 0.7336], ["O", 0.1655, 0.384, 0.3789], ["Ga", 0.7065, 0.5841, 0.2706], ["O", 0.7835, 0.1883, 0.4935], ["Ga", 0.5399, 0.5864, 0.8071], ["O", 0.1903, 0.4825, 0.4781], ["Ga", 0.9915, 0.7815, 0.2677], ["O", 0.6419, 0.1587, 0.6848], ["Ga", 0.7302, 0.081, 0.7181], ["Ga", 0.2733, 0.2938, 0.7967], ["O", 0.6387, 0.6688, 0.313], ["O", 0.3448, 0.0947, 0.3161], ["O", 0.0316, 0.725, 0.5031], ["O", 0.439, 0.9403, 0.6324], ["O", 0.535, 0.0115, 0.4409], ["O", 0.299, 0.2292, 0.905], ["O", 0.3366, 0.7145, 0.44], ["Ga", 0.4455, 0.5283, 0.3094], ["O", 0.5714, 0.2617, 0.8641], ["O", 0.2895, 0.5015, 0.2789], ["Ga", 0.6614, 0.9153, 0.8445], ["O", 0.879, 0.074, 0.2802], ["O", 0.1646, 0.8044, 0.2781], ["Ga", 0.5888, 0.123, 0.6154], ["O", 0.3301, 0.9855, 0.8583], ["O", 0.2509, 0.7154, 0.5613], ["Ga", 0.0449, 0.0401, 0.5992], ["O", 0.7834, 0.3783, 0.3786], ["O", 0.7365, 0.2967, 0.5896], ["O", 0.5971, 0.2855, 0.2855], ["O", 0.7536, 0.692, 0.5166], ["O", 0.528, 0.3514, 0.7138], ["O", 0.6119, 0.4925, 0.4342], ["Ga", 0.8701, 0.6274, 0.5319], ["O", 0.8318, 0.722, 0.2244], ["O", 0.0129, 0.962, 0.536], ["O", 0.4146, 0.3626, 0.3427], ["Ga", 0.861, 0.8639, 0.4842], ["O", 0.5011, 0.6932, 0.6286], ["O", 0.6914, 0.9234, 0.6836], ["O", 0.065, 0.485, 0.7529], ["Ga", 0.3166, 0.9837, 0.7796], ["O", 0.9708, 0.16, 0.5804], ["O", 0.87, 0.5837, 0.2849], ["O", 0.267, 0.2133, 0.5329], ["Ga", 0.9885, 0.0165, 0.2993], ["Ga", 0.3449, 0.9515, 0.2824], ["O", 0.9319, 0.8427, 0.324], ["O", 0.7721, 0.2227, 0.2144], ["Ga", 0.8116, 0.8553, 0.6979], ["O", 0.8548, 0.9947, 0.8618], ["Ga", 0.4425, 0.3399, 0.4109], ["O", 0.2794, 0.3774, 0.7341], ["Ga", 0.3086, 0.6465, 0.508], ["Ga", 0.1549, 0.0626, 0.4863], ["O", 0.0836, 0.6901, 0.6742], ["O", 0.4663, 0.0076, 0.2326], ["Ga", 0.4348, 0.0947, 0.4592], ["O", 0.0794, 0.2327, 0.7938], ["Ga", 0.8119, 0.0859, 0.5429], ["Ga", 0.1415, 0.4486, 0.3162], ["O", 0.1528, 0.8758, 0.6058], ["O", 0.4515, 0.1693, 0.6109], ["O", 0.0123, 0.9441, 0.4406], ["Ga", 0.1705, 0.6669, 0.7324], ["Ga", 0.0757, 0.3361, 0.6043], ["O", 0.8017, 0.6862, 0.6933], ["O", 0.3771, 0.4279, 0.4553], ["O", 0.06, 0.9707, 0.2427], ["O", 0.6657, 0.0215, 0.5869], ["O", 0.9527, 0.3571, 0.3049], ["O", 0.2801, 0.9848, 0.5002], ["O", 0.5277, 0.2317, 0.4068], ["O", 0.5115, 0.0894, 0.776], ["O", 0.2964, 0.1488, 0.4304], ["O", 0.4064, 0.4468, 0.6465], ["Ga", 0.4362, 0.2635, 0.5559], ["Ga", 0.2722, 0.2861, 0.6713], ["Ga", 0.0579, 0.2077, 0.403], ["Ga", 0.6433, 0.7391, 0.3767], ["O", 0.1085, 0.289, 0.6664], ["O", 0.8099, 0.4534, 0.698], ["O", 0.7423, 0.0502, 0.7879], ["O", 0.3719, 0.8584, 0.3407], ["O", 0.0915, 0.1959, 0.4696], ["O", 0.2329, 0.8011, 0.7765], ["Ga", 0.4314, 0.2818, 0.2812], ["O", 0.2995, 0.1471, 0.8], ["Ga", 0.7245, 0.0452, 0.4383], ["Ga", 0.9214, 0.0681, 0.7956], ["Ga", 0.6226, 0.1497, 0.2526], ["O", 0.6644, 0.1186, 0.322], ["Ga", 0.92, 0.5018, 0.3358], ["Ga", 0.852, 0.4423, 0.6306], ["O", 0.7719, 0.9611, 0.4912], ["Ga", 0.2272, 0.3456, 0.5034], ["Ga", 0.4339, 0.5381, 0.5843], ["Ga", 0.3002, 0.0126, 0.6402], ["Ga", 0.635, 0.1534, 0.829], ["Ga", 0.3002, 0.5279, 0.4178], ["Ga", 0.417, 0.583, 0.69], ["O", 0.7787, 0.7629, 0.4188], ["H", 0.1527, 0.0448, 0.2348], ["H", 0.8483, 0.2883, 0.2343], ["H", 0.816, 0.7933, 0.2129], ["H", 0.2973, 0.2723, 0.2123], ["H", 0.3374, 0.3236, 0.8949], ["H", 0.8628, 0.6247, 0.8826], ["H", 0.8772, 0.9279, 0.873], ["H", 0.3971, 0.9614, 0.8691]]}, "structure_after_r2scan": {"lattice_angstrom": [[11.424, 0.0, 0.0], [-5.712, 9.894, 0.0], [0.0, 0.0, 26.087]], "sites_fractional": [["W", 0.1395, 0.7157, 0.0563], ["Se", 0.8053, 0.3814, 0.9927], ["Se", 0.8059, 0.3843, 0.1204], ["W", 0.3053, 0.0485, 0.057], ["Se", 0.9727, 0.7163, 0.9924], ["Se", 0.9736, 0.7149, 0.1203], ["W", 0.1381, 0.215, 0.0569], ["Se", 0.8053, 0.8823, 0.9934], ["Se", 0.8053, 0.8821, 0.1207], ["W", 0.3059, 0.5502, 0.057], ["Se", 0.9718, 0.2153, 0.9927], ["Se", 0.9726, 0.2162, 0.1213], ["W", 0.4724, 0.8822, 0.057], ["Se", 0.1388, 0.5485, 0.9926], ["Se", 0.1388, 0.5494, 0.1209], ["W", 0.4729, 0.3823, 0.0569], ["Se", 0.1383, 0.0481, 0.993], ["Se", 0.1391, 0.0488, 0.1208], ["W", 0.6376, 0.7144, 0.0569], ["Se", 0.3056, 0.383, 0.9935], ["Se", 0.3058, 0.3826, 0.1207], ["W", 0.8058, 0.0501, 0.0573], ["Se", 0.4723, 0.716, 0.9926], ["Se", 0.4722, 0.7158, 0.1213], ["W", 0.6393, 0.2155, 0.0571], ["Se", 0.3065, 0.8828, 0.9926], ["Se", 0.305, 0.8816, 0.121], ["W", 0.8056, 0.5494, 0.0561], ["Se", 0.4718, 0.2148, 0.993], ["Se", 0.4727, 0.2154, 0.1211], ["W", 0.9729, 0.882, 0.057], ["Se", 0.6383, 0.5487, 0.9923], ["Se", 0.6392, 0.5485, 0.1207], ["W", 0.9722, 0.3821, 0.0569], ["Se", 0.6395, 0.0492, 0.9933], ["Se", 0.6381, 0.0483, 0.121], ["O", 0.2468, 0.427, 0.5697], ["Ga", 0.2333, 0.057, 0.3691], ["Ga", 0.5797, 0.5594, 0.4939], ["O", 0.4589, 0.6159, 0.3758], ["O", 0.644, 0.8912, 0.3921], ["Ga", 0.1882, 0.8318, 0.5391], ["O", 0.8131, 0.4645, 0.494], ["O", 0.5307, 0.4492, 0.5539], ["O", 0.1594, 0.8746, 0.3839], ["O", 0.9301, 0.9554, 0.7505], ["O", 0.5453, 0.2214, 0.5098], ["O", 0.2851, 0.628, 0.6841], ["Ga", 0.186, 0.6406, 0.6265], ["Ga", 0.8523, 0.1719, 0.3239], ["Ga", 0.6768, 0.5233, 0.7221], ["Ga", 0.6293, 0.2378, 0.3506], ["O", 0.2997, 0.203, 0.2344], ["O", 0.8234, 0.5365, 0.8913], ["Ga", 0.8844, 0.3844, 0.748], ["Ga", 0.3884, 0.1695, 0.8624], ["O", 0.6008, 0.7431, 0.84], ["O", 0.2193, 0.1262, 0.6383], ["Ga", 0.4691, 0.8546, 0.4001], ["O", 0.0348, 0.4622, 0.6159], ["O", 0.5605, 0.6188, 0.7344], ["Ga", 0.7822, 0.4956, 0.4261], ["O", 0.9274, 0.627, 0.3922], ["Ga", 0.7118, 0.4335, 0.8416], ["Ga", 0.1944, 0.7589, 0.3486], ["O", 0.9445, 0.8952, 0.642], ["O", 0.1146, 0.5797, 0.3475], ["O", 0.412, 0.441, 0.8346], ["O", 0.1122, 0.1164, 0.3534], ["O", 0.6019, 0.0167, 0.873], ["O", 0.5355, 0.4657, 0.2546], ["O", 0.8818, 0.1488, 0.3937], ["O", 0.9037, 0.2432, 0.7224], ["Ga", 0.5257, 0.1908, 0.7192], ["O", 0.6875, 0.5381, 0.7944], ["O", 0.8859, 0.5996, 0.6022], ["Ga", 0.9635, 0.8038, 0.3928], ["Ga", 0.5694, 0.8715, 0.63], ["O", 0.3483, 0.0488, 0.7076], ["O", 0.7784, 0.3307, 0.8058], ["O", 0.478, 0.6392, 0.5231], ["Ga", 0.9717, 0.7459, 0.6487], ["Ga", 0.7287, 0.2928, 0.5187], ["Ga", 0.0976, 0.3313, 0.7363], ["O", 0.1731, 0.3825, 0.3796], ["Ga", 0.7139, 0.5835, 0.2698], ["O", 0.7929, 0.1868, 0.4944], ["Ga", 0.549, 0.5884, 0.8062], ["O", 0.1996, 0.4813, 0.4787], ["Ga", 0.9986, 0.78, 0.2673], ["O", 0.6531, 0.1578, 0.6851], ["Ga", 0.7405, 0.0803, 0.7193], ["Ga", 0.2749, 0.2893, 0.8058], ["O", 0.6472, 0.6657, 0.3141], ["O", 0.3511, 0.0923, 0.3161], ["O", 0.0393, 0.7236, 0.5039], ["O", 0.4517, 0.9379, 0.632], ["O", 0.5439, 0.0098, 0.4418], ["O", 0.2604, 0.213, 0.8832], ["O", 0.347, 0.714, 0.4407], ["Ga", 0.4545, 0.5266, 0.3099], ["O", 0.5743, 0.2647, 0.8648], ["O", 0.2987, 0.5034, 0.2808], ["Ga", 0.6678, 0.9175, 0.8452], ["O", 0.8854, 0.0703, 0.2817], ["O", 0.1713, 0.8024, 0.2791], ["Ga", 0.6003, 0.1207, 0.6159], ["O", 0.3376, 0.9876, 0.8583], ["O", 0.2577, 0.7121, 0.5616], ["Ga", 0.0588, 0.0405, 0.6002], ["O", 0.7876, 0.3768, 0.3778], ["O", 0.7465, 0.2958, 0.5902], ["O", 0.6028, 0.2817, 0.2845], ["O", 0.7616, 0.689, 0.5177], ["O", 0.5385, 0.3513, 0.7091], ["O", 0.6193, 0.4884, 0.4354], ["Ga", 0.8782, 0.6241, 0.5325], ["O", 0.8376, 0.7218, 0.225], ["O", 0.0224, 0.9609, 0.537], ["O", 0.4236, 0.3607, 0.3431], ["Ga", 0.8692, 0.8606, 0.485], ["O", 0.5109, 0.692, 0.6282], ["O", 0.7032, 0.923, 0.6841], ["O", 0.0747, 0.4847, 0.7538], ["Ga", 0.3271, 0.9864, 0.779], ["O", 0.983, 0.1594, 0.5814], ["O", 0.8771, 0.583, 0.2854], ["O", 0.2752, 0.2108, 0.5333], ["Ga", 0.9967, 0.0145, 0.2997], ["Ga", 0.3519, 0.9487, 0.2824], ["O", 0.9413, 0.8413, 0.3247], ["O", 0.7802, 0.2184, 0.2139], ["Ga", 0.8246, 0.8572, 0.6986], ["O", 0.8597, 0.9963, 0.8634], ["Ga", 0.4498, 0.3371, 0.4112], ["O", 0.2855, 0.3687, 0.7389], ["Ga", 0.3178, 0.6454, 0.5083], ["Ga", 0.1627, 0.061, 0.4866], ["O", 0.0927, 0.6893, 0.6744], ["O", 0.4722, 0.0049, 0.2324], ["Ga", 0.4436, 0.0933, 0.4592], ["O", 0.0835, 0.2325, 0.7977], ["Ga", 0.8255, 0.0858, 0.5431], ["Ga", 0.1489, 0.4481, 0.3169], ["O", 0.1643, 0.8759, 0.6056], ["O", 0.4621, 0.1652, 0.6095], ["O", 0.02, 0.9416, 0.4416], ["Ga", 0.1789, 0.6656, 0.733], ["Ga", 0.0875, 0.3343, 0.6069], ["O", 0.8116, 0.6867, 0.6938], ["O", 0.384, 0.4235, 0.456], ["O", 0.0679, 0.9683, 0.2437], ["O", 0.6799, 0.0211, 0.5873], ["O", 0.9604, 0.3559, 0.3059], ["O", 0.2889, 0.9828, 0.5], ["O", 0.5335, 0.2275, 0.4062], ["O", 0.5236, 0.0914, 0.7762], ["O", 0.3031, 0.1469, 0.4308], ["O", 0.4071, 0.4444, 0.6478], ["Ga", 0.4446, 0.2608, 0.5561], ["Ga", 0.2829, 0.2826, 0.6765], ["Ga", 0.0645, 0.2061, 0.4033], ["Ga", 0.652, 0.737, 0.3772], ["O", 0.1185, 0.2864, 0.6689], ["O", 0.8203, 0.4528, 0.6991], ["O", 0.7517, 0.0482, 0.7885], ["O", 0.3798, 0.857, 0.3414], ["O", 0.0978, 0.1938, 0.4702], ["O", 0.2424, 0.804, 0.7751], ["Ga", 0.4378, 0.2794, 0.2806], ["O", 0.3165, 0.1495, 0.7955], ["Ga", 0.7334, 0.0437, 0.4389], ["Ga", 0.9293, 0.0665, 0.798], ["Ga", 0.6299, 0.1465, 0.2513], ["O", 0.6709, 0.1159, 0.3218], ["Ga", 0.9272, 0.5007, 0.3359], ["Ga", 0.8621, 0.44, 0.632], ["O", 0.7826, 0.96, 0.4917], ["Ga", 0.2337, 0.3428, 0.5039], ["Ga", 0.4409, 0.5342, 0.5851], ["Ga", 0.3115, 0.0118, 0.6398], ["Ga", 0.6414, 0.1569, 0.8309], ["Ga", 0.3086, 0.5256, 0.4184], ["Ga", 0.4263, 0.5849, 0.6897], ["O", 0.7867, 0.7603, 0.4197], ["H", 0.1586, 0.0431, 0.2339], ["H", 0.8545, 0.2941, 0.2312], ["H", 0.8216, 0.7908, 0.2107], ["H", 0.3043, 0.2709, 0.2111], ["H", 0.2948, 0.2933, 0.9044], ["H", 0.8675, 0.6306, 0.8821], ["H", 0.8897, 0.9462, 0.8839], ["H", 0.4021, 0.9625, 0.8714]]}, "definitions": "The barrier for holes is the channel's valence edge less the insulator's, and that for electrons is the insulator's conduction edge less the channel's. By our own rule, the glass's valence edge passes over one filled level for every 20 anions, which in oxides usually puts it 0.2 to 0.7 eV under the highest, and with nitrogen can put it further. Its conduction edge passes over up to as many empty levels that are spread over fewer than ten atoms.", "run_times": ["r²SCAN and HSE06 on the channel in our DFT code, 2 runs (3 to 12 atoms): 24 to 45 s each on 16 vCPUs (AMD EPYC, Intel Xeon).", "melt, quench and vibrations of the glass with PET-MAD, 6 runs (125 atoms): 2,142 to 2,286 s each on 4 vCPUs (AMD EPYC).", "r²SCAN relaxation of the glass in our DFT code, 6 runs (125 atoms): 135 to 645 s each on 16 vCPUs (AMD EPYC, Intel Xeon).", "levels of the glass in our DFT code, once with HSE06 and twice with dielectric-dependent PBE0, 6 runs (125 atoms): 434 to 827 s each on 16 vCPUs (AMD EPYC).", "melt and quench of the film with PET-MAD, 16 runs (157 atoms): 2,646 to 3,785 s each on 4 vCPUs (AMD EPYC).", "relaxation of the sheet on the film with PET-MAD and D3, 16 runs (193 atoms): 417 to 870 s each on 4 vCPUs (AMD EPYC).", "r²SCAN+rVV10 relaxation of the stack in our DFT code, 15 runs (193 atoms): 83 to 254 s each on 16 vCPUs (AMD EPYC, Intel Xeon).", "r²SCAN+rVV10 relaxation of the stack in our DFT code, with no result as it stopped with an error, 2 runs: 199 to 214 s each on 16 vCPUs (AMD EPYC)."]}